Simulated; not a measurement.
{"formula": "ScNi2Ir", "space_group": "P4/mmm", "property": "plasma frequency and Fermi velocity", "method": {"name": "r²SCAN", "program": "The DFT code and BoltzTraP2 26.3.1", "known_error": "In our tests on 28 metals, its plasma frequencies missed the measured ones by 13% in the median and were mostly too high, most of all in the magnets Fe and FeSn, at 1.7 and 2.6 times the measured."}, "notes": ["BoltzTraP2 interpolated the bands from 336 irreducible k-points. The sums over the Fermi surface are at 300 K, without spin–orbit coupling. The plasma frequency is Drude's, unscreened. All electrons are taken to have one mean free path λ, which isn't calculated. Correlations that make electrons heavier are left out.", "These are the figures of the magnetic order that is given, and can change much with that order.", "The remaining notes are on the crystal's structure and ground state.", "r²SCAN can give a metal moments that are too large, or that the real one lacks, and can choose the wrong order."], "structure": {"cell": {"a": 3.765, "c": 3.783}, "sites": [["Sc", "1a", 0, 0, 0], ["Ni", "2e", 0, 0.5, 0.5], ["Ir", "1c", 0.5, 0.5, 0]], "relaxed_in": "r²SCAN", "starting_structure": "a calculated one from the Alexandria database"}, "values": {"plasma_frequency_eV": 4.83, "rms_fermi_velocity_1e5_m_per_s": 4.07, "resistivity_times_mean_free_path_1e-16_ohm_m2": 9.32, "lowest_plasma_frequency_eV": 4.52, "highest_plasma_frequency_eV": 5.39, "resistivity_times_mean_free_path_along_best_axis_1e-16_ohm_m2": 7.69, "resistivity_times_mean_free_path_along_worst_axis_1e-16_ohm_m2": 10.4, "spin_polarisation_of_current_percent": 0}, "ground_state": {"method": "r²SCAN", "program": "dft", "energy_above_hull_meV_per_atom": 84, "magnetic_order": "ferromagnetic"}, "notes_on_the_results": {"notes": ["The plasma frequency is 4.52 eV in the ab plane and 5.39 along c, with a root mean square of 4.83.", "The resistivity times λ is 10.4 × 10⁻¹⁶ Ω m² in the ab plane and 7.69 along c, with a harmonic mean of 9.32.", "The mean plasma frequency is 3.42 eV for the majority spin and 3.42 eV for the minority spin, which add in squares. In these sums the two spins have 0.25 and 0.48 states per eV and atom, with root-mean-square velocities of 4.93 and 3.55 × 10⁵ m/s. With one relaxation time, the current's spin polarisation is 0%."]}, "run_times": {"this_property": ["r²SCAN single point with band energies, 3 runs (4 atoms, 3,920 k-points, spin-polarised): from 13 s (bands at 135 k-points) to 14 s (bands at 320 k-points) on 16 vCPUs (AMD EPYC), summing to 41 s.", "BoltzTraP2, band interpolation and Boltzmann transport, 2 runs (4 atoms, 10 bands): 11 s (135 irreducible k-points) and 14 s (336 irreducible k-points) on 4 vCPUs (AMD EPYC).", "Together these used 13 vCPU-minutes."]}}